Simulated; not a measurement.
{"formula": "Hf5Ir3", "space_group": "P6_3/mcm", "property": "plasma frequency and Fermi velocity", "method": {"name": "r²SCAN", "program": "The DFT code and BoltzTraP2 26.3.1", "known_error": "In our tests on 28 metals, its plasma frequencies missed the measured ones by 13% in the median and were mostly too high, most of all in the magnets Fe and FeSn, at 1.7 and 2.6 times the measured."}, "notes": ["BoltzTraP2 interpolated the bands from 952 irreducible k-points. The sums over the Fermi surface are at 300 K, without spin–orbit coupling. The plasma frequency is Drude's, unscreened. All electrons are taken to have one mean free path λ, which isn't calculated. Correlations that make electrons heavier are left out.", "The remaining notes are on the crystal's structure and ground state.", "A real form can lie above another if it is made at high pressure or temperature. DFT can also misrank two forms, as r²SCAN puts rutile above anatase, and hcp Co above bcc."], "caution": "The crystal's structure or ground state is in some doubt; see the notes after the results.", "structure": {"cell": {"a": 7.943, "c": 5.5}, "sites": [["Hf", "4d", "1/3", "2/3", 0], ["Hf", "6g", 0.241, 0, 0.25], ["Ir", "6g", 0.5999, 0, 0.25]], "relaxed_in": "r²SCAN", "starting_structure": "a calculated one from the Materials Project"}, "values": {"plasma_frequency_eV": 2.29, "rms_fermi_velocity_1e5_m_per_s": 2.11, "resistivity_times_mean_free_path_1e-16_ohm_m2": 22.5, "lowest_plasma_frequency_eV": 1.85, "highest_plasma_frequency_eV": 2.97, "resistivity_times_mean_free_path_along_best_axis_1e-16_ohm_m2": 15.3, "resistivity_times_mean_free_path_along_worst_axis_1e-16_ohm_m2": 29.4}, "ground_state": {"method": "r²SCAN", "program": "dft", "energy_above_hull_meV_per_atom": 18, "magnetic_order": "none"}, "notes_on_the_results": {"notes": ["The plasma frequency is 1.85 eV in the ab plane and 2.97 along c, with a root mean square of 2.29. On their own k-mesh, these sums have 0.84 states per eV and atom at the Fermi level.", "The resistivity times λ is 29.4 × 10⁻¹⁶ Ω m² in the ab plane and 15.3 along c, with a harmonic mean of 22.5.", "The remaining notes are on the crystal's structure and ground state.", "Another structure of this formula, one from the Materials Project in space group P6_122, lies 15 meV per atom below the crystal."]}, "run_times": {"this_property": ["r²SCAN single point with band energies, 10 runs (16 atoms, 175 k-points): from 12 s (bands at 35 k-points) to 94 s (bands at 476 k-points) on 16 vCPUs, summing to 10 min.", "BoltzTraP2, band interpolation and Boltzmann transport, 5 runs (16 atoms, 9 bands): from 4 s (35 irreducible k-points) to 15 s (952 irreducible k-points) on 4 vCPUs (AMD EPYC), summing to 33 s.", "Together these used 2.7 vCPU-hours."]}}